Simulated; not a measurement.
{"formula": "NaFeN", "space_group": "P2_1/c", "property": "orbital make-up of the electronic states", "method": {"name": "r²SCAN, with Löwdin's projections of the states", "program": "our DFT code", "known_error": "In our tests on 61 crystals, our DFT code and VASP agreed within 0.05 eV on a centre and 1 point on a share nine times in ten, but another choice of orbitals often changes a share by 10 to 60% of itself, and typically moves a centre by 0.1 eV, or by 0.3 for an early metal's d and 0.7 for a metal's p."}, "notes": ["Our DFT code projects the states on free atoms' orbitals, made orthogonal by Löwdin's method, and our own script averages over energy, so counts and shares are approximate.", "A shell's centre is the mean energy of the middle 80% of its filled states, over all its element's atoms, and its marks are the means around their 10% and 90% points. Its count includes its share of the bonds, so a formally empty shell has one too.", "What a shell has below the lowest energy that is counted, as in the 2s bands of N, O and F, is left out, so its count can be short.", "Energies are from the valence-band top, and states are counted down to −12 eV. A shell may have gaps between its marks, so its centre is a mean and needn't be a level. Weight in a distant band can pull a mark far out, and the centre too.", "The shares of the highest filled and the lowest empty state are means over any states that are degenerate with them. Those within 0.3 eV can differ, since a flatter band nearby can outweigh that state.", "The rest of the states lies in shells that aren't named, such as most elements' outer s, or in no orbital, as between the atoms. Most metals' empty p shells aren't projected on, so their neighbours' counts and shares take in part of that weight.", "The remaining notes are on the crystal's structure and ground state.", "r²SCAN can choose the wrong magnetic order, or give one to a crystal that really has none."], "caution": "The crystal's structure or ground state is in some doubt; see the notes after the results.", "structure": {"cell": {"a": 6.025, "b": 5.274, "c": 6.456, "beta": 124.51}, "sites": [["Na", "4e", 0.1451, 0.0801, 0.2724], ["Fe", "4e", 0.4232, 0.6108, 0.3063], ["N", "4e", 0.3387, 0.6779, 0.5388]], "relaxed_in": "r²SCAN", "starting_structure": "a calculated one from the Alexandria database"}, "values": {"filled_shells": {"Fe 3d": {"electrons_per_atom": 6.4, "centre_eV": -2.83, "lower_mark_eV": -5.4, "upper_mark_eV": -0.6}, "N 2p": {"electrons_per_atom": 4.5, "centre_eV": -3.93, "lower_mark_eV": -5.7, "upper_mark_eV": -1.1}}, "shares_within_0.3_eV_of_the_valence_band_top_percent": {"Fe 3d": 59, "N 2p": 30, "the rest": 11}, "shares_within_0.3_eV_of_the_conduction_band_bottom_percent": {"Fe 3d": 67, "N 2p": 6, "the rest": 27}, "shares_of_the_highest_filled_state_percent": {"Fe 3d": 57, "N 2p": 30, "the rest": 14}, "shares_of_the_lowest_empty_state_percent": {"Fe 3d": 60, "N 2p": 3, "the rest": 37}}, "ground_state": {"method": "r²SCAN", "program": "our DFT code", "energy_above_hull_meV_per_atom": 0, "magnetic_order": "antiferromagnetic"}, "notes_on_the_results": {"notes": ["The remaining notes are on the crystal's structure and ground state.", "The crystal's relaxation moved far from the starting structure.", "Without a U, the gap in r²SCAN of a compound with moments on an open d shell can be several times too narrow."]}, "run_times": {"this_property": ["Our DFT code, r²SCAN single point with density of states (12 atoms, 5×5×5 k-mesh, 1,210-point k-mesh for the density of states, spin-polarised): 2.3 min on 16 vCPUs (Intel Xeon)."]}}